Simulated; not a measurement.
{"formula": "MgF2", "space_group": "P4_2/mnm", "property": "a dopant's or impurity's charge states, levels and formation energy", "of": {"defect": "Cl on F's site"}, "series": ["Guests on F's site in MgF2 (P4_2/mnm)", "Cl on F's site in different crystals"], "results": {"r²SCAN": {"method": {"name": "r²SCAN supercell at one k-point, searched from several starting structures in PBEsol, with more supplied afterwards, corrected for its size, and set against HSE06's band edges, with the energies of the states that are stable or nearly so from a larger supercell of 192 atoms", "program": "VASP 6.6.1 for the supercells and the alignment of the band edges, and our DFT code for the host's permittivities, gap in HSE06 and competing phases, with our own scripts for the search, the relaxations and the size correction", "known_error": "As it's run here, against 16 measured levels of s and p elements on a site (12 in Si or Ge), this method was 0.09 eV off on average, or 7% of the gap (34% at worst), where guessing mid-gap is 31% off. That passed our mark. It gave no value for 2 more. The tests of the method as it's run here weren't blind: the calculation, and our rules for which values count, were refined after results on those cases had been seen, though nothing was fitted to them. Formation energies were checked only for 8 interstitial 3d metals in Si, and were 0.43 eV (16%) from measured ones on average, and mostly too low.", "formation_energies": "They are VASP's, all lowered by 0.06 eV, which is our DFT code's difference from it on single points at a charge of 0, each with its own elements. That is because VASP's PAW files here are lighter."}, "values": {"host_band_gap_in_HSE06_eV": 9.47, "stable_charges": [2, 1, 0], "further_charges_may_be_stable": true, "transition_levels": [{"charges": "+2/+1", "above_valence_band_eV": 1.11, "below_conduction_band_eV": 8.35}, {"charges": "+1/0", "above_valence_band_eV": 1.64, "below_conduction_band_eV": 7.83}], "formation_energy_with_fermi_level_at_valence_band_top_eV": {"+2": -1.41, "+1": -0.3, "0": 1.34}, "formation_energy_with_fermi_level_in_mid_gap_eV": 1.34, "growth_for_these_energies": {"favours_the_defect": "most", "chemical_potentials_from_elements_at_0_K_eV": {"Cl": -3.24, "F": -5.76}, "in_equilibrium_with": ["solid MgCl₂ from the Materials Project"]}, "unpaired_electrons": {"+2": 0, "+1": 1, "0": 0}}, "bader_charges": {"method": "Bader's partition of r²SCAN's density in our DFT code, on VASP's structures and spins, in units of e. They are usually much smaller than formal charges.", "by_the_cell's_charge": {"+2": {"guest": 0.34, "atom_that_it_replaces": -0.9, "nearest_neighbours": [{"element": "F", "count": 2, "mean_charge": -0.63, "in_the_perfect_crystal": -0.9}]}, "+1": {"guest": -0.18, "atom_that_it_replaces": -0.9, "nearest_neighbours": [{"element": "Mg", "count": 3, "mean_charge": 1.79, "in_the_perfect_crystal": 1.8}, {"element": "F", "count": 7, "mean_charge": -0.88, "in_the_perfect_crystal": -0.9}]}, "0": {"guest": -0.83, "atom_that_it_replaces": -0.9, "nearest_neighbours": [{"element": "Mg", "count": 3, "mean_charge": 1.78, "in_the_perfect_crystal": 1.8}]}}}, "second_code": {"method": "Our DFT code repeated the stable states in r²SCAN as single points on VASP's structures and spins, with its own PAW files and its own energies of the elements. It then searched each for a lower electronic state, with the spin free and the atoms held. The structures, the band edges, any change in a larger supercell and any hydrogen-like estimate are taken from the first calculation, so those aren't checked.", "levels_above_valence_band": {"(+2/+1)": {"VASP_eV": 1.11, "dft_eV": 1.22, "difference_as_percent_of_the_gap": 1.1}, "(+1/0)": {"VASP_eV": 1.64, "dft_eV": 1.61, "difference_as_percent_of_the_gap": -0.2}}, "formation_energy_from_the_elements_in_mid_gap": {"VASP_eV": 3.91, "dft_eV": 3.86, "difference_as_percent": -1.5}, "search_by_charge": {"+2": "It found no state more than 0.05 eV lower.", "+1": "It found no state more than 0.05 eV lower.", "0": "It found no state more than 0.05 eV lower."}}, "g0w0": {"method": "Our DFT code ran G₀W₀ from r²SCAN, without spin–orbit coupling, on the host's own cell, with a k-mesh of 5×3×3, and on the defect's closed shells, with the supercell's 78 sites and one k-point. A closed shell's quasiparticle gives the level with the atoms held, and our own code corrects that for the cell's size, taking its charge as a point. VASP's energy of the relaxation that follows is added where an electron leaves, and subtracted where one arrives. A level that takes several electrons at once is the mean of its steps. These levels weren't converged in the cell's size or checked against measurements, and a d or f level can depend strongly on the functional from which G₀W₀ starts.", "host's_gap_eV": 12.54, "levels": {"(+2/+1)": {"r²SCAN's_level_as_percent_of_HSE06's_gap": 12, "G₀W₀'s_level_above_its_valence_band_eV": 2.79, "as_percent_of_its_gap": 22, "steps": [{"from_charge": 2, "to_charge": 1, "G₀W₀'s_level_with_the_atoms_held_eV": 8.26, "r²SCAN's_relaxation_energy_eV": 5.39, "change_in_a_larger_supercell_eV": -0.08}]}, "(+1/0)": {"r²SCAN's_level_as_percent_of_HSE06's_gap": 17, "G₀W₀'s_level_above_its_valence_band_eV": 2.85, "as_percent_of_its_gap": 23, "steps": [{"from_charge": 0, "to_charge": 1, "G₀W₀'s_level_with_the_atoms_held_eV": 1.89, "r²SCAN's_relaxation_energy_eV": 1.02, "change_in_a_larger_supercell_eV": -0.06}]}}}}, "HSE06": {"method": {"name": "HSE06 supercell at one k-point, with the atoms relaxed from where r²SCAN left them after a search in PBEsol, and from the structures that were supplied afterwards, and corrected for its size, with r²SCAN's changes of energy in a larger supercell of 192 atoms", "program": "Our DFT code, after the semilocal runs in VASP 6.6.1, with our own scripts for the search, the relaxations and the size correction", "known_error": "As it's run here, against 18 measured levels of s and p elements on a site (13 in Si or Ge), this method was 0.08 eV off on average, or 9% of the gap (36% at worst), and mostly too high, where guessing mid-gap is 32% off. That passed our mark. The tests of the method as it's run here weren't blind: the calculation, and our rules for which values count, were refined after results on those cases had been seen, though nothing was fitted to them."}, "values": {"host_band_gap_eV": 9.47, "stable_charges": [2, 0], "further_charges_may_be_stable": true, "transition_levels": [{"charges": "+2/0", "above_valence_band_eV": 1.47, "below_conduction_band_eV": 8.0}]}}, "DD-RSH-CAM": {"method": {"name": "DD-RSH-CAM supercell at one k-point, with the atoms relaxed from where r²SCAN left them after a search in PBEsol, and from the structures that were supplied afterwards, and corrected for its size, with r²SCAN's changes of energy in a larger supercell of 192 atoms", "program": "Our DFT code, after the semilocal runs in VASP 6.6.1, with our own scripts for the search, the relaxations and the size correction", "known_error": "As it's run here, against 16 measured levels of s and p elements on a site (13 in Si or Ge), this method was 0.10 eV off on average, or 10% of the gap (42% at worst), and mostly too high, where guessing mid-gap is 31% off. That passed our mark. It gave no value for 2 more. The tests of the method as it's run here weren't blind: the calculation, and our rules for which values count, were refined after results on those cases had been seen, though nothing was fitted to them."}, "values": {"host_band_gap_eV": 14.21, "stable_charges": [2, 0], "further_charges_may_be_stable": true, "transition_levels": [{"charges": "+2/0", "above_valence_band_eV": 4.59, "below_conduction_band_eV": 9.62}]}}}, "formation_energy_from_the_elements_in_mid_gap": {"about": "The guest comes from its element at 0 K, and any atom that it replaces returns to its own, so no compound limits their chemical potentials. The Fermi level is in the middle of HSE06's gap, and each method has its own lowest charge there. The elements have r²SCAN's structures and magnetic orders in each method, but for weak moments and moves worth under 0.05 eV, and any change that r²SCAN found in a larger supercell is added in each. Unless it's noted otherwise, the r²SCAN and rev-vdW-DF2 values are VASP's, shifted by our DFT code's difference from it on single points in r²SCAN. The HSE06 value comes from the same code and supercells as its levels, with no dispersion forces. The rev-vdW-DF2 value comes from single points in VASP on r²SCAN's structures and spins, at each charge within 0.5 eV of the lowest in r²SCAN. HSE06's and rev-vdW-DF2's formation energies haven't been checked against measurements.", "r²SCAN": {"program": "VASP, shifted towards our DFT code", "charge": 0, "energy_eV": 3.86}, "HSE06": {"program": "our DFT code", "charge": 0, "energy_eV": 3.96, "by_charge_with_fermi_level_at_valence_band_top_eV": {"+2": 1.03, "0": 3.96}}, "rev-vdW-DF2": {"program": "VASP, shifted towards our DFT code", "charge": 0, "energy_eV": 3.86}, "agreement": {"on_the_sign": "they agree", "spread_eV": 0.1, "spread_as_percent_of_the_mean_size": 3}}, "explaining_quantities": {"about": "These are for the first supercell, and the charges that came out stable, except those whose energy is only an estimate. Each functional relaxes from the last one's structure, and stops once it's predicted to gain under 8 meV more (16 in r²SCAN, after its first step), so distances may be a few hundredths of an Å off its own minimum, or still the last one's. One k-point can split bonds that should be equal, by as much as 6% for a soft centre in a narrow gap, and so a splitting of that size doesn't show a real distortion. A guest's move off its site may be false too. Orbitals are Kohn–Sham ones at the supercell's one k-point, which misses the band edges, and count from that functional's own valence-band top with no correction for the cell's charge, so they aren't transition levels. The nearest atoms needn't all be bonded.", "host_band_edges_on_r²SCAN's_structure_with_the_mean_potentials_aligned": {"r²SCAN": {"valence_band_top_eV": 0.0, "conduction_band_bottom_eV": 8.05}, "HSE06": {"valence_band_top_eV": -1.13, "conduction_band_bottom_eV": 8.34}}, "host_static_permittivity_in_r²SCAN_principal_values": [4.6, 5.4, 5.4], "r²SCAN": {"moments_and_shares": "within VASP's atomic spheres", "nearest_atoms_of_the_replaced_atom_Å": {"Mg": [1.98, 1.99, 1.99]}, "by_charge": {"+2": {"nearest_atoms_Å": {"F": [1.85, 1.86, 2.72]}, "guest_off_its_site_Å": 1.81, "largest_move_of_a_host_atom_Å": 1.84, "the_cell's_moment_μB": 0, "highest_filled_orbital": {"eV": 0.67, "percent_on_the_guest": 57}, "lowest_empty_orbital": {"eV": 4.61, "percent_on_the_guest": 57}}, "+1": {"nearest_atoms_Å": {"Mg": [2.35, 2.41, 2.41], "F": [2.73, 2.77, 2.78, 2.8, 2.81, 2.81, 2.82, 2.87, 2.87]}, "guest_off_its_site_Å": 0.09, "largest_move_of_a_host_atom_Å": 0.45, "the_cell's_moment_μB": 1, "moment_on_the_guest_μB": 0.61, "highest_filled_orbital": {"eV": -0.16, "percent_on_the_guest": 0}, "lowest_empty_orbital": {"eV": 0.87, "percent_on_the_guest": 71}}, "0": {"no_atom_moved_in_this_functional": true, "nearest_atoms_Å": {"Mg": [2.25, 2.29, 2.29], "F": [2.76]}, "guest_off_its_site_Å": 0.09, "largest_move_of_a_host_atom_Å": 0.36, "the_cell's_moment_μB": 0, "highest_filled_orbital": {"eV": 1.32, "percent_on_the_guest": 77}, "lowest_empty_orbital": {"eV": 8.7, "percent_on_the_guest": 2}}}}, "HSE06": {"moments_and_shares": "Hirshfeld's and Voronoi's, in our DFT code", "nearest_atoms_of_the_replaced_atom_Å": {"Mg": [1.98, 1.99, 1.99]}, "by_charge": {"+2": {"nearest_atoms_Å": {"F": [1.82, 1.83, 2.71]}, "guest_off_its_site_Å": 1.84, "largest_move_of_a_host_atom_Å": 1.84, "the_cell's_moment_μB": 0, "highest_filled_orbital": {"eV": 1.01, "percent_on_the_guest": 60}, "lowest_empty_orbital": {"eV": 6.85, "percent_on_the_guest": 53}}, "0": {"no_atom_moved_in_this_functional": true, "nearest_atoms_Å": {"Mg": [2.25, 2.29, 2.29], "F": [2.76]}, "guest_off_its_site_Å": 0.09, "largest_move_of_a_host_atom_Å": 0.36, "the_cell's_moment_μB": 0, "highest_filled_orbital": {"eV": 1.74, "percent_on_the_guest": 78}, "lowest_empty_orbital": {"eV": 10.13, "percent_on_the_guest": 1}}}}, "DD-RSH-CAM": {"moments_and_shares": "Hirshfeld's and Voronoi's, in our DFT code", "nearest_atoms_of_the_replaced_atom_Å": {"Mg": [1.99, 1.99, 1.99]}, "by_charge": {"+2": {"nearest_atoms_Å": {"F": [1.78, 1.79, 2.69]}, "guest_off_its_site_Å": 1.91, "largest_move_of_a_host_atom_Å": 1.86, "the_cell's_moment_μB": 0, "highest_filled_orbital": {"eV": 2.01, "percent_on_the_guest": 68}, "lowest_empty_orbital": {"eV": 12.69, "percent_on_the_guest": 52}}, "0": {"nearest_atoms_Å": {"Mg": [2.26, 2.31, 2.31], "F": [2.76]}, "guest_off_its_site_Å": 0.11, "largest_move_of_a_host_atom_Å": 0.37, "the_cell's_moment_μB": 0, "highest_filled_orbital": {"eV": 2.95, "percent_on_the_guest": 83}, "lowest_empty_orbital": {"eV": 14.89, "percent_on_the_guest": 1}}}}}, "structure": {"host": {"relaxed_in": "r²SCAN", "relaxed_by": "our DFT code", "cell": {"a": 4.619, "c": 3.045}, "sites": [["Mg", "2a", 0, 0, 0], ["F", "4f", 0.303, 0.303, 0]], "starting_structure": "a measured one from the Crystallography Open Database"}, "defect_in_r²SCAN": {"supercell_vectors_Å": [[9.239, 0.0, -3.045], [0.0, 4.619, -9.134], [4.619, 9.239, 0.0]], "the_16_nearest_atoms_from_the_guest_by_charge_Å": {"+2": [["F", 0.08, -0.32, 1.82], ["F", 0.12, -0.32, -1.82], ["F", 2.43, -1.21, -0.07], ["F", -2.46, -1.33, 0.01], ["F", 0.35, -2.84, 0.0], ["Mg", 1.4, -2.02, 1.5], ["Mg", 1.37, -2.06, -1.53], ["Mg", -2.92, 0.46, 0.0], ["F", -2.16, 1.28, -1.56], ["F", -2.16, 1.28, 1.56], ["F", 2.55, 1.24, 1.48], ["F", 2.56, 1.25, -1.5], ["Mg", -1.15, 0.48, -3.11], ["Mg", -1.17, 0.49, 3.11], ["Mg", 1.37, 2.78, 1.68], ["Mg", 1.34, 2.8, -1.68]], "+1": [["Mg", -1.65, -1.66, 0.0], ["Mg", 1.22, 1.17, 1.71], ["Mg", 1.22, 1.18, -1.71], ["F", 1.95, 1.9, 0.0], ["F", -0.47, -2.3, -1.48], ["F", -0.48, -2.3, 1.48], ["F", -2.31, -0.53, -1.49], ["F", -2.31, -0.53, 1.5], ["F", -0.37, 2.34, 1.52], ["F", -0.37, 2.35, -1.51], ["F", 2.41, -0.39, -1.52], ["F", 2.41, -0.38, 1.51], ["F", 0.12, 0.08, 3.03], ["F", 0.13, 0.1, -3.03], ["F", -2.68, 1.79, 0.0], ["F", 1.88, -2.68, -0.01]], "0": [["Mg", -1.57, -1.61, 0.0], ["Mg", 1.14, 1.11, 1.64], ["Mg", 1.15, 1.11, -1.64], ["F", 1.97, 1.93, 0.0], ["F", -2.36, -0.57, -1.53], ["F", -2.37, -0.57, 1.54], ["F", -0.52, -2.39, -1.53], ["F", -0.53, -2.39, 1.53], ["F", -0.34, 2.44, -1.57], ["F", -0.34, 2.44, 1.58], ["F", 2.47, -0.36, -1.56], ["F", 2.47, -0.36, 1.57], ["F", 0.1, 0.07, 3.06], ["F", 0.11, 0.08, -3.06], ["F", -2.7, 1.82, 0.01], ["F", 1.88, -2.71, 0.0]]}}}, "notes": {"on all the methods": ["Charges from +2 to −2 were calculated, in a supercell of 78 atoms whose images lie 9.7 Å apart. There, at one mean-value k-point, away from Γ, VASP relaxed 60 defect structures with PBEsol, and then, with r²SCAN, the best at each charge that the defect held. A relaxation stops, often at its first step in the second functional, once it is predicted to gain under 4 meV more in the first or 8 meV in the second (16 after its first step), and that gain is counted. One that runs out of steps may have up to 50 meV left. The size correction (after Kumagai and Oba) uses a static permittivity of 4.6 to 5.4 by axis. Of the structures in PBEsol, 32 began from random distortions, at charges of +2, +1 and 0. An earlier best structure at each such charge was also relaxed further in PBEsol, towards a tolerance of 0.2 meV. Where PBEsol left other forms near the best there, the lowest few were relaxed in r²SCAN too. Last, two in PBEsol began from the best structure of a nearby charge. That stage, with its finds carried to nearby charges, lowered the first supercell's own state by 0.30 eV at +2. After all that, one more structure was supplied, since other runs of ours suggested a lower state or a further stable charge. At +2 there was one from an earlier search of ours for the same defect, in PBEsol and r²SCAN. That one was relaxed in r²SCAN in the first supercell and, if it was sound there, in the larger one, which decides. That lowered r²SCAN's own state by 0.51 eV at +2. No such find was supplied at other charges, whose changes in the larger supercell stay as they were.", "An electron that might trap itself beside it wasn't sought.", "Only the nearest neighbours are listed, so longer bonds may be left out.", "Every value leaves out spin–orbit coupling, which in r²SCAN hardly changes the host's gap.", "The host was relaxed with its symmetry kept. On a coarser k-mesh that both codes took, VASP's gap with the supercell's PAW files differs from our DFT code's in HSE06 by −0.035 eV (−0.4%), and in DD-RSH-CAM by −0.087 eV (−0.6%). The conduction-band bottom is set by our DFT code's gap, so depths below it from VASP's cells would change by as much against VASP's own.", "DD-RSH-CAM's share of exact exchange comes from the electronic permittivity in r²SCAN, and wasn't made self-consistent. Fitted to the screening in the random-phase approximation on r²SCAN's bands, its inverse range is 1.53 Å⁻¹.", "The search can still miss a lower structure. In 91 settled defects of a random sample, twelve further random starting structures at each charge that they held lowered the least energy at some Fermi level by over 0.1 eV in 11, in r²SCAN's first supercell. The median of those falls was 0.4 eV (17% of the gap), and the largest 1.9 eV. Counting unstable charges too, 27 of 424 states fell by over 0.1 eV. This record's search had one more round than was tested there, and how often that still misses a structure wasn't measured.", "At a charge of +2, the search's last stage replaced its earlier state, for a gain of under 0.5 eV. That earlier state could still be the lower in a larger supercell or a hybrid.", "To scale any error here, 0.1 eV is 1.1% of this crystal's gap in HSE06. The tests and other runs of ours that the methods' notes cite mostly used earlier builds of the programs."], "on r²SCAN": ["Aligned by the mean electrostatic potential, HSE06's valence-band top lies 1.13 eV below r²SCAN's, and its conduction-band bottom 0.29 eV above r²SCAN's, whose gap is 8.05 eV with the supercell's settings. Unless it is said below, a deep level stays put while those edges move, so its depth changes by that edge's shift.", "With r²SCAN, VASP also relaxed the states that are stable or nearly so in a larger supercell, of 192 atoms whose images lie 13.1 Å apart, and corrected them likewise. That changed their energies by +0.15 eV at +2, +0.07 eV at +1 and +0.01 eV at 0. The results include those changes, while the structures and the relaxation that follows a capture are the first cell's. Any other charge takes the change of the nearest one that was repeated. Counting from the valence-band top, the first cell alone gave (+2/+1) at 1.19 eV; (+1/0) at 1.70 eV.", "At a charge of 0, it has 3 Mg at 2.25 to 2.29 Å, where F had 3 Mg at 1.99 Å. At a charge of +1, with one unpaired electron and 70% of the atoms' spin on one Cl, it has 3 Mg at 2.35 to 2.41 Å and 7 F at 2.73 to 2.82 Å, where F had 3 Mg at 1.99 Å and 7 F at 2.57 to 2.81 Å. At a charge of +2, it has 2 F at 1.85 Å, where F had 3 Mg at 1.99 Å (of which 3 Mg are now 2.95 to 3.53 Å away), and lies 1.8 Å off the site, and one Mg atom has moved 1.8 Å away from the defect's site.", "Of that relaxation, 0.66 eV is the correction for the cell's size, mostly for the ions' polarisation beyond it. The motion and its forces are only those within the cell. By the forces that set off that motion, the phonons' mean energy is 58 meV, and so the Huang–Rhys factor is 26. That makes the band 0.70 eV wide at half its height in the cold, and 0.78 eV at 300 K. The two states' parabolas cross 6.6 eV up, which is the classical barrier to capture without light. Any error in HSE06's gap passes into these energies. Stiff modes rule the phonons' mean energy, so the Huang–Rhys factor is a lower bound. In our tests of an earlier version of this method in GaN, emission peaks were 0.15 to 0.9 eV too low, or 4 to 26% of its gap.", "At a charge of +2 at least one starting structure didn't settle, or moved atoms too far out for this cell, and is left out. The study stops at a charge of +2, though the defect may have more electrons to lose. So a level may be missing, and the formation energy too high where the Fermi level is low.", "Cl₂ and F₂ are taken as no richer than at 1000 K and 1 bar, and all else is at 0 K. With the Fermi level less than 0.71 eV above the valence-band top its energy is below zero, so it would form until it had pushed the Fermi level back.", "The size correction reaches 1.7 eV in the first supercell, so the energy at a charge of +2 is less sure. The level (+2/+1) lies inside r²SCAN's own valence band, and would leave the gap if it moved with that edge to HSE06's. By this method, the last hole at a charge of +2 is bound hardly more deeply, if at all, than one that traps itself in the perfect crystal, which gains 1.42 eV with its self-interaction avoided. So it may belong or pass to the host, and that charge may not be stable. HSE06 often makes so wide a gap too narrow, by a few tenths of an eV or, in the widest, by over 2 eV, so levels may lie further from one edge or both than is given, and one just inside the true gap may be missed. The edges' error also passes into the formation energies of charged states, and of those with a shallow or localised carrier.", "The chemical potentials rest on energies at 0 K in r²SCAN, by our DFT code, of the elements, the host and any competing phases, each relaxed within its symmetry and searched for lower magnetic states in small cells. Those phases were picked from lists of known and predicted crystals by earlier calculations and learned potentials' estimates, so one may have been missed. Unmeasured cells that seem to be only the host with a little of the guest weren't counted.", "The formation energy depends only on the difference between the two chemical potentials, and other pairs may give the same."], "on HSE06": ["Our DFT code then relaxed the perfect cell and four of the defect's structures in HSE06, on the same lattice. The perfect cell's atoms hardly moved. The valence-band top and the gap of 9.47 eV are HSE06's by our DFT code for the crystal's own cell, whose atoms were relaxed likewise, but on a k-mesh and with its symmetry kept. That hardly changed the gap.", "At each structure's end our DFT code searched for a lower electronic state, with the net spin free. The atoms were held in that search, so it can miss a state that is lower only once they have moved. For the states that count it found none more than 0.03 eV lower.", "Last, this hybrid relaxed the defect straight from each supplied structure. At +2 that gave the state that counts, whose gain on relaxing is from there.", "With r²SCAN, VASP also relaxed the states that are stable or nearly so in a larger supercell, of 192 atoms whose images lie 13.1 Å apart, and corrected them likewise. That changed their energies by +0.15 eV at +2, +0.07 eV at +1 and +0.01 eV at 0. HSE06 wasn't run in that cell, and its energies at those charges are given the same changes. Any other charge takes the change of the nearest one that was repeated.", "As the Fermi level rises through the gap, the defect's charge goes from +2 to 0. (+2/0) lies 1.47 eV above the valence-band top and 8.00 eV below the conduction-band bottom. It takes more than one electron at once, but there the charge +1 lies 0.01 eV higher, so near that a negative U isn't shown. No negative state was found to be stable in the gap.", "Counting from the valence-band top, the study from r²SCAN's energies, in the same gap, has (+2/+1) at 1.11 eV; (+1/0) at 1.64 eV.", "At a charge of 0, it has 3 Mg at 2.25 to 2.29 Å, where F had 3 Mg at 1.99 Å. At a charge of +2, it has 2 F at 1.83 Å, where F had 3 Mg at 1.99 Å (of which 3 Mg are now 2.96 to 3.57 Å away), and lies 1.8 Å off the site, and one Mg atom has moved 1.8 Å away from the defect's site.", "The defect's own relaxation in HSE06 gained 0.02 eV at +2, 0.00 eV at +1 and 0.00 eV at 0.", "The following capture's numbers are only for information, and aren't settled, since one of its two states isn't counted as stable. At a charge of +2 the defect can capture an electron from the conduction-band bottom, which frees 7.99 eV. The atoms then rearrange, by 14.4 amu^½ Å in mass-weighted distance, and give 5.51 eV to phonons, so the emission peaks at 2.48 eV. Of that relaxation, 0.52 eV is the correction for the cell's size, mostly for the ions' polarisation beyond it. The motion and its forces are only those within the cell. An atom moves by 1.5 Å or more, even to the nearest copy of the final structure. Any error in HSE06's gap passes into these energies. So this capture's relaxation may include a step from one well to another, which one pair of parabolas doesn't describe, and no phonon energy, Huang–Rhys factor, barrier or width is given. This capture is at the level (+2/+1), 1.48 eV above the valence-band top and 7.99 eV below the conduction-band bottom. That isn't among the levels above, since the state at a charge of +1 misses being stable by 0.01 eV where it comes nearest. In that state, with one unpaired electron and 77% of the atoms' spin on one Cl, it has 3 Mg at 2.33 to 2.40 Å and 7 F at 2.73 to 2.82 Å, where F had 3 Mg at 1.99 Å and 7 F at 2.57 to 2.81 Å.", "At a charge of +2 at least one starting structure didn't settle, or moved atoms too far out for this cell, and is left out. The study stops at a charge of +2, though the defect may have more electrons to lose. So a level may be missing where the Fermi level is low.", "In the study in r²SCAN, the last hole at a charge of +2 is bound hardly more deeply, if at all, than one that traps itself in the perfect crystal, which gains 1.42 eV with its self-interaction avoided. So it may belong or pass to the host, and that charge may not be stable. HSE06 often makes so wide a gap too narrow, by a few tenths of an eV or, in the widest, by over 2 eV, so levels may lie further from one edge or both than is given, and one just inside the true gap may be missed."], "on DD-RSH-CAM": ["Our DFT code then relaxed the perfect cell and four of the defect's structures in DD-RSH-CAM, on the same lattice. The perfect cell's atoms moved by up to 0.01 Å, which gained 0.03 eV, and the defect's structures were given the same moves beforehand. The valence-band top and the gap of 14.21 eV are DD-RSH-CAM's by our DFT code for the crystal's own cell, whose atoms were relaxed likewise, but on a k-mesh and with its symmetry kept. That widened the gap by 0.01 eV. DD-RSH-CAM's share of exact exchange falls from 100% at short range to 51% at long range, which is the inverse of the crystal's electronic permittivity, and is half way between at 0.3 Å.", "At each structure's end our DFT code searched for a lower electronic state, with the net spin free. The atoms were held in that search, so it can miss a state that is lower only once they have moved. For the states that count it found none more than 0.03 eV lower.", "Last, this hybrid relaxed the defect straight from each supplied structure. At +2 that gave the state that counts, whose gain on relaxing is from there.", "With r²SCAN, VASP also relaxed the states that are stable or nearly so in a larger supercell, of 192 atoms whose images lie 13.1 Å apart, and corrected them likewise. That changed their energies by +0.15 eV at +2, +0.07 eV at +1 and +0.01 eV at 0. DD-RSH-CAM wasn't run in that cell, and its energies at those charges are given the same changes. Any other charge takes the change of the nearest one that was repeated.", "As the Fermi level rises through the gap, the defect's charge goes from +2 to 0. (+2/0) lies 4.59 eV above the valence-band top and 9.62 eV below the conduction-band bottom. It takes more than one electron at once, but there the charge +1 lies 0.02 eV higher, so near that a negative U isn't shown. No negative state was found to be stable in the gap.", "Counting from the valence-band top, the study from r²SCAN's energies, in HSE06's gap of 9.5 eV, has (+2/+1) at 1.11 eV; (+1/0) at 1.64 eV.", "At a charge of 0, it has 3 Mg at 2.26 to 2.31 Å, where F had 3 Mg at 1.99 Å. At a charge of +2, it has 2 F at 1.78 Å, where F had 3 Mg at 1.99 Å (of which 3 Mg are now 2.94 to 3.65 Å away), and lies 1.9 Å off the site, and one Mg atom has moved 1.9 Å away from the defect's site.", "The defect's own relaxation in DD-RSH-CAM gained 0.22 eV at +2, 0.02 eV at +1 and 0.01 eV at 0.", "The following capture's numbers are only for information, and aren't settled, since one of its two states isn't counted as stable. At a charge of +2 the defect can capture an electron from the conduction-band bottom, which frees 9.61 eV. The atoms then rearrange, by 14.5 amu^½ Å in mass-weighted distance, and give 6.28 eV to phonons, so the emission peaks at 3.32 eV. Of that relaxation, 0.51 eV is the correction for the cell's size, mostly for the ions' polarisation beyond it. The motion and its forces are only those within the cell. An atom moves by 1.5 Å or more, even to the nearest copy of the final structure. Any error in DD-RSH-CAM's gap passes into these energies. So this capture's relaxation may include a step from one well to another, which one pair of parabolas doesn't describe, and no phonon energy, Huang–Rhys factor, barrier or width is given. This capture is at the level (+2/+1), 4.61 eV above the valence-band top and 9.61 eV below the conduction-band bottom. That isn't among the levels above, since the state at a charge of +1 misses being stable by 0.02 eV where it comes nearest. In that state, with one unpaired electron and 87% of the atoms' spin on one Cl, it has 3 Mg at 2.36 to 2.43 Å and 9 F at 2.72 to 2.87 Å, where F had 3 Mg at 1.99 Å and 9 F at 2.56 to 2.81 Å.", "At a charge of +2 at least one starting structure didn't settle, or moved atoms too far out for this cell, and is left out. The study stops at a charge of +2, though the defect may have more electrons to lose. So a level may be missing where the Fermi level is low.", "In the study in r²SCAN, the last hole at a charge of +2 is bound hardly more deeply, if at all, than one that traps itself in the perfect crystal, which gains 1.42 eV with its self-interaction avoided. So it may belong or pass to the host, and that charge may not be stable. In our tests on seven alkali halides, DD-RSH-CAM's gap was within 0.45 eV of the measured one in five, and 0.8 and 1.3 eV too wide in the two fluorides. So this gap may be too wide, and levels may lie nearer one edge or both than is given."]}, "run_times": ["HSE06 single point, with a search for lower states, in our DFT code, 2 runs (78 atoms): 215 to 225 s each on 8 vCPUs (AMD EPYC).", "HSE06 relaxation, with a search for lower states, in our DFT code, 5 runs (78 atoms): 119 to 1,466 s each on 8 vCPUs (AMD EPYC, Intel Xeon).", "HSE06 band edges of the host in our DFT code (6 atoms): 5 s on 16 vCPUs (AMD EPYC).", "HSE06 relaxation of the host's own cell in our DFT code (6 atoms): 10 s on 8 vCPUs (AMD EPYC).", "HSE06 band edges of the host in our DFT code (6 atoms): 11 s on 8 vCPUs (AMD EPYC).", "DD-RSH-CAM single point, with a search for lower states, in our DFT code, 2 runs (78 atoms): 435 to 546 s each on 8 vCPUs (AMD EPYC).", "DD-RSH-CAM relaxation, with a search for lower states, in our DFT code, 5 runs (78 atoms): 270 to 2,002 s each on 8 vCPUs (AMD EPYC, Intel Xeon).", "DD-RSH-CAM band edges of the host in our DFT code (6 atoms): 10 s on 16 vCPUs (AMD EPYC).", "DD-RSH-CAM relaxation of the host's own cell in our DFT code (6 atoms): 80 s on 8 vCPUs (Intel Xeon).", "DD-RSH-CAM band edges of the host in our DFT code (6 atoms): 14 s on 8 vCPUs (AMD EPYC).", "HSE06 single point of a reference in our DFT code, 2 runs (2 atoms): 5 to 6 s each on 8 vCPUs (AMD EPYC).", "r²SCAN single point, with a search for lower states, in our DFT code, 4 runs (78 atoms): 30 to 75 s each on 8 vCPUs (AMD EPYC, Intel Xeon).", "r²SCAN single point of a reference in our DFT code, 2 runs (2 atoms): 5 s each on 8 vCPUs (AMD EPYC).", "G₀W₀ of the host in our DFT code (6 atoms): 6 s on 16 vCPUs (AMD EPYC).", "G₀W₀ of a doped supercell in our DFT code, 2 runs (78 atoms): 68 to 168 s each on 16 vCPUs (Intel Xeon)."]}